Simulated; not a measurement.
{"material": "amorphous As₄₀Se₆₀", "family": "selector and phase-change alloys", "design": {"base": "Se", "second": "As", "second_percent": 40, "third": null, "third_percent": 0, "fourth": null, "fourth_percent": 0}, "nominal_atomic_percent": {"As": 40.0, "Se": 60.0}, "method": "A learned potential (a NEP) cooled 6 melts of about 100 atoms (starting temperature 1200 K) at 0.7 K/ps, under 0.3 GPa, and another, PET-MAD, annealed them. r²SCAN+rVV10 then relaxed each glass's atoms and volume at 0 K. The melts were cooled under a load, which was chosen to bring six trial glasses near their measured densities. So fast a quench leaves more disorder than a real glass has, and the composition may really crystallise or unmix. The cells were relaxed in r²SCAN+rVV10 at one k-point, without spin, first by VASP and then more tightly by our DFT code, which moved a cell's atoms by up to 0.53 Å. The density, the neighbours, the spectrum and HSE06's levels are our DFT code's, of the cells as it left them. The moduli, the formation energy and any dielectric constant are VASP's, of the cells as VASP had left them. A cell counts as relaxed if no force is over 0.15 eV/Å. A learned potential proposes how the ions follow a strain or a field, and directions in which it slides are pinned. That can leave one cell's modulus a fifth too high. The moduli are Voigt's averages, an upper bound. Neighbours are counted within 0.4 Å of the sum of their covalent radii but not across four-membered rings, and their means are over the atoms. The mean bond length averages each kind of bond's median. The formation energy is from the elements' crystals and molecules, whose runs had their own cutoff and k-meshes, with no correction. The electrons' responses are plain r²SCAN's. The spectrum is our DFT code's, of independent electrons on a 2×2×2 mesh, with the empty bands raised by HSE06's shift. Tauc's line is fitted where α is 100,000 to 400,000 per cm. The index is at 1550 nm, from that spectrum alone. The index leaves out the defects' absorption, below the Tauc gap or under 0.25 eV in r²SCAN. From that cut up to the foot of the range of Tauc's fit, or to 0.2 eV above the cut if that is higher, ε₂ is capped by a curve of Tauc's form, (1 − cut/E)², which is scaled to meet the spectrum there, so that ε₂ falls to zero with no step. That shape is a choice. The index's standard error holds the cut and the cap still. A nearly gapless cell's index can be a fifth from the others'. The gap between a cell's HSE06 levels is left out where its gap at Γ in r²SCAN+rVV10 is under 0.25 eV, as such a cell may have a lower state with spin. In plain r²SCAN the mean gap of the cells whose HSE06 gaps are given is 0.93 eV at Γ, but 0.81 eV on the spectrum's mesh, so a gap at Γ can overstate a cell's band gap.", "check_against_measurements": {"summary": "Against measurements on chalcogenide films and glasses, this method's mean error, and its root-mean-square error in a change, were: density 3% low and 4% (32 cases, and 1 with no value); Young's modulus 14% low and 20% (32 cases); index 7% high and 11% (18 cases); dielectric constant κ 4% high and 24% (8 cases, and 2 with no value); Tauc gap 22% low and 29% (27 cases). Over amorphous materials of all sorts, they were 1% high and 2% for 50 bond lengths, and 1% high and 13% for 53 coordination numbers. Between like materials the Tauc gap did no better than predicting no change. There were too few cases to judge dielectric constant κ. No formation energy or thermal conductivity was compared. The check didn't have the cap on the spectrum, or our DFT code's relaxation, spectra and levels, so the errors with those are untested.", "properties": {"density": {"bar": "met", "least_change_taken_as_resolved": "10%"}, "Young's modulus": {"bar": "missed, with an error in a change of 20%, against a bar of 13% and 44% for predicting no change", "least_change_taken_as_resolved": "22%"}, "refractive index": {"bar": "missed, with an error in a change of 11%, against a bar of 3.5% and 22% for predicting no change", "least_change_taken_as_resolved": "13%"}, "mean bond length": {"bar": "missed, with an error in a change of 2.7% among films, against a bar of 2% and 22% for predicting no change", "least_change_taken_as_resolved": "4%"}, "mean coordination number": {"bar": "missed, with an error in a change of 13% (15% among films), against a bar of 10% and 69% for predicting no change", "least_change_taken_as_resolved": "17%"}}, "failed": {"Tauc gap, between like materials": "an error in a change of 29%, against a bar of 9% and 24% for predicting no change"}}, "density_g_per_cm3": {"mean": 4.393, "standard_error": 0.023, "cells": 6}, "youngs_modulus_gpa": null, "refractive_index": {"mean": 2.822, "standard_error": 0.015, "cells": 6}, "static_dielectric_constant": {"mean": 10.766, "standard_error": 0.511, "cells": 3}, "tauc_gap_ev": {"mean": 1.568, "standard_error": 0.03, "cells": 6}, "mean_coordination": {"mean": 2.4, "standard_error": 0.005, "cells": 6}, "mean_bond_length_angstrom": {"mean": 2.424, "standard_error": 0.001, "cells": 6}, "formation_energy_ev_per_atom": {"mean": -0.033, "standard_error": 0.002, "cells": 6}, "reuss_lower_bound_on_youngs_modulus_gpa": null, "neighbours": {"As": {"As": {"number": 0.25, "median_distance_angstrom": 2.495}, "Se": {"number": 2.767, "median_distance_angstrom": 2.423}}, "Se": {"As": {"number": 1.844, "median_distance_angstrom": 2.423}, "Se": {"number": 0.144, "median_distance_angstrom": 2.353}}}, "spectrum": {"note": "Near and below the gap it includes the defect states that so fast a quench leaves. There one cell's transition can dominate, and so coarse a mesh can exaggerate it. Points that those lowest transitions dominate are left out.", "photon_energy_ev": [1.1, 1.6, 2.1, 2.6, 3.1, 3.6, 4.1, 4.6], "epsilon_2": [0.534, 0.772, 2.016, 5.276, 7.888, 9.28, 9.835, 9.817]}, "each_cells_hse06_gap_between_levels_at_gamma_ev": [1.329, null, 1.976, 1.457, 0.989, 1.004], "hse06_shift_of_the_spectrum_ev": 0.477, "each_cells_refractive_index": [2.795, 2.816, 2.767, 2.861, 2.826, 2.865], "notes_on_the_results": {"why_null": "Values of youngs_modulus_gpa and reuss_lower_bound_on_youngs_modulus_gpa that aren't known to be sound are left out.", "remarks": ["Cell 2 gave no response to a field. As VASP had left it, its gap in r²SCAN is under 0.25 eV, which is too narrow for a finite field.", "HSE06's highest filled and lowest empty levels at Γ may be a defect's.", "HSE06's shift is how much further apart it puts the six levels on each side of the gap, on average, than r²SCAN does.", "Tauc's line is fitted to the cells' mean r²SCAN spectrum of independent electrons, raised by HSE06's shift, where α is 100,000 to 400,000 cm⁻¹.", "The cells that have a spectrum have a mean density of 4.393 g/cm³.", "The index depends on the place and the shape of its cut. With a linear ramp from 0.2 eV below the cut to 0.2 eV above it, in place of the cap, it would be 2.838."]}, "run_times": ["melt and quench on a learned NEP in LAMMPS, and an anneal on PET-MAD-S 1.6, 6 runs (100 atoms): 1,158 to 1,281 s each on 4 vCPUs (AMD EPYC).", "r²SCAN+rVV10 relaxation in our DFT code, 6 runs (100 atoms): 86 to 178 s each on 8 vCPUs (AMD EPYC, Intel Xeon).", "r²SCAN optical spectrum and HSE06 levels in our DFT code, 6 runs (100 atoms): 147 to 213 s each on 16 vCPUs (AMD EPYC, Intel Xeon)."]}